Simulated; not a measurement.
{"formula": "C3H9Cl4SSb", "space_group": "C2/c", "property": "electric field gradients and quadrupole couplings", "method": {"name": "r²SCAN+rVV10", "program": "dft", "known_error": "In our tests on 74 crystals, 83 quadrupole couplings of various elements lay typically 10% from the measured ones, and within 25% four times in five, though small ones can be far off."}, "notes": ["The gradients are for atoms at rest. Vzz is the tensor's principal value of largest size. A coupling is the size of eQVzz/h, for the isotope's tabulated quadrupole moment Q (Stone, IAEA, INDC(NDS)-0833, 2021). A site's number counts its element's sites in the structure's order.", "Spin–orbit coupling is left out, which can move the gradients at and beside Sb. In our tests it moved some heavy elements' by next to nothing, and Bi's in Bi₂Se₃ by over half.", "Our tests had no ²H. Where water or a CH₃, NH₃ or NH₄ group turns, a measured coupling is an average, and can be far smaller.", "The remaining notes are on the crystal's structure and ground state.", "The gap in r²SCAN+rVV10 is typically 20 to 30% too narrow, by our tests.", "With spin–orbit coupling a gap in r²SCAN+rVV10 is usually too narrow, so it needn't be nearer the real one than the gap without."], "caution": "The crystal's structure or ground state is in some doubt; see the notes after the results.", "values": {"sites": {"Sb": {"Vzz_1e21_V_per_m2": -17.5, "asymmetry": 0.22, "isotope": "121Sb", "quadrupole_coupling_size_MHz": 230, "highest_NQR_line_MHz": 68.4}, "C1": {"Vzz_1e21_V_per_m2": 3.39, "asymmetry": 0.1}, "C2": {"Vzz_1e21_V_per_m2": 3.4, "asymmetry": 0.01}, "C3": {"Vzz_1e21_V_per_m2": 3.42, "asymmetry": 0.09}, "H1": {"Vzz_1e21_V_per_m2": 2.71, "asymmetry": 0.06, "isotope": "2H", "quadrupole_coupling_size_MHz": 0.187, "highest_NQR_line_MHz": 0.143}, "H2": {"Vzz_1e21_V_per_m2": 2.71, "asymmetry": 0.05, "isotope": "2H", "quadrupole_coupling_size_MHz": 0.188, "highest_NQR_line_MHz": 0.143}, "H3": {"Vzz_1e21_V_per_m2": 2.74, "asymmetry": 0.05, "isotope": "2H", "quadrupole_coupling_size_MHz": 0.189, "highest_NQR_line_MHz": 0.144}, "H4": {"Vzz_1e21_V_per_m2": 2.7, "asymmetry": 0.05, "isotope": "2H", "quadrupole_coupling_size_MHz": 0.187, "highest_NQR_line_MHz": 0.142}, "H5": {"Vzz_1e21_V_per_m2": 2.77, "asymmetry": 0.04, "isotope": "2H", "quadrupole_coupling_size_MHz": 0.191, "highest_NQR_line_MHz": 0.146}, "H6": {"Vzz_1e21_V_per_m2": 2.72, "asymmetry": 0.06, "isotope": "2H", "quadrupole_coupling_size_MHz": 0.188, "highest_NQR_line_MHz": 0.144}, "H7": {"Vzz_1e21_V_per_m2": 2.71, "asymmetry": 0.06, "isotope": "2H", "quadrupole_coupling_size_MHz": 0.187, "highest_NQR_line_MHz": 0.143}, "H8": {"Vzz_1e21_V_per_m2": 2.73, "asymmetry": 0.05, "isotope": "2H", "quadrupole_coupling_size_MHz": 0.189, "highest_NQR_line_MHz": 0.144}, "H9": {"Vzz_1e21_V_per_m2": 2.72, "asymmetry": 0.05, "isotope": "2H", "quadrupole_coupling_size_MHz": 0.188, "highest_NQR_line_MHz": 0.143}, "S": {"Vzz_1e21_V_per_m2": -18.6, "asymmetry": 0.01, "isotope": "33S", "quadrupole_coupling_size_MHz": 31.3, "highest_NQR_line_MHz": 15.6}, "Cl1": {"Vzz_1e21_V_per_m2": 9.93, "asymmetry": 0.11, "Vzz_axis": "towards a neighbouring Sb", "isotope": "35Cl", "quadrupole_coupling_size_MHz": 19.6, "highest_NQR_line_MHz": 9.83}, "Cl2": {"Vzz_1e21_V_per_m2": 12.5, "asymmetry": 0.13, "Vzz_axis": "towards a neighbouring Sb", "isotope": "35Cl", "quadrupole_coupling_size_MHz": 24.7, "highest_NQR_line_MHz": 12.4}, "Cl3": {"Vzz_1e21_V_per_m2": 19.1, "asymmetry": 0.17, "Vzz_axis": "towards a neighbouring Sb", "isotope": "35Cl", "quadrupole_coupling_size_MHz": 37.8, "highest_NQR_line_MHz": 19.0}, "Cl4": {"Vzz_1e21_V_per_m2": 18.0, "asymmetry": 0.02, "Vzz_axis": "towards a neighbouring Sb", "isotope": "35Cl", "quadrupole_coupling_size_MHz": 35.5, "highest_NQR_line_MHz": 17.8}, "Cl5": {"Vzz_1e21_V_per_m2": 13.6, "asymmetry": 0.3, "Vzz_axis": "towards a neighbouring Sb", "isotope": "35Cl", "quadrupole_coupling_size_MHz": 26.9, "highest_NQR_line_MHz": 13.6}}}, "structure": {"cell": {"a": 12.961, "b": 13.059, "c": 12.114, "beta": 91.28}, "sites": [["Sb", "8f", 0.0419, 0.2142, 0.9286], ["C", "8f", 0.1594, 0.4313, 0.2064], ["C", "8f", 0.1833, 0.0684, 0.2383], ["C", "8f", 0.2341, 0.4383, 0.5473], ["H", "8f", 0.1082, 0.4948, 0.2245], ["H", "8f", 0.1184, 0.1115, 0.2701], ["H", "8f", 0.1269, 0.3822, 0.1419], ["H", "8f", 0.1576, 0.0236, 0.1668], ["H", "8f", 0.1776, 0.3861, 0.2798], ["H", "8f", 0.1783, 0.3839, 0.5787], ["H", "8f", 0.1983, 0.488, 0.4851], ["H", "8f", 0.1982, 0.0998, 0.4849], ["H", "8f", 0.2475, 0.1186, 0.2189], ["S", "8f", 0.2216, 0.0205, 0.8438], ["Cl", "4a", 0, 0, 0], ["Cl", "4c", 0.25, 0.25, 0], ["Cl", "8f", 0.0356, 0.2514, 0.3968], ["Cl", "8f", 0.045, 0.3982, 0.8945], ["Cl", "8f", 0.1292, 0.2051, 0.6755]], "relaxed_in": "r²SCAN+rVV10", "starting_structure": "a measured one from the Crystallography Open Database"}, "ground_state": {"method": "r²SCAN+rVV10", "program": "dft", "energy_above_hull_meV_per_atom": 0, "magnetic_order": "none"}, "notes_on_the_results": {"notes": ["By Löwdin's projections, Cl3's p orbital along the axis of Vzz holds 1.57 electrons, and the two across it 1.93 each on average; Cl4's p orbital along the axis of Vzz holds 1.59 electrons, and the two across it 1.94 each on average; Cl5's p orbital along the axis of Vzz holds 1.65 electrons, and the two across it 1.92 each on average. These counts move charge from anions to cations, so they compare only between sites with like neighbours, and to about 0.03 electron. In our tests such counts followed large changes of a gradient, but not always those of about 10%.", "The remaining notes are on the crystal's structure and ground state.", "The ground state's band edges weren't searched for again with spin–orbit coupling, so its gap with that may be too wide."]}, "run_times": {"this_property": ["r²SCAN+rVV10 single point with electric field gradients (72 atoms, 36 k-points): 26 s on 16 vCPUs (AMD EPYC).", "r²SCAN+rVV10 single point (72 atoms, 36 k-points): 49 s on 16 vCPUs (AMD EPYC).", "Together these used 20 vCPU-minutes."]}}